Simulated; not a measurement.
{"formula": "Zr2Pd4Zn3", "space_group": "C2/m", "property": "orbital make-up of the electronic states", "method": {"name": "r²SCAN, with Löwdin's projections of the states", "program": "our DFT code", "known_error": "In our tests on 61 crystals, our DFT code and VASP agreed within 0.05 eV on a centre and 1 point on a share nine times in ten, but another choice of orbitals often changes a share by 10 to 60% of itself, and typically moves a centre by 0.1 eV, or by 0.3 for an early metal's d and 0.7 for a metal's p."}, "notes": ["Our DFT code projects the states on free atoms' orbitals, made orthogonal by Löwdin's method, and our own script averages over energy, so counts and shares are approximate.", "A shell's centre is the mean energy of the middle 80% of its filled states, over all its element's atoms, and its marks are the means around their 10% and 90% points. Its count includes its share of the bonds, so a formally empty shell has one too.", "In our tests against measurement (in arXiv:1505.05245 and arXiv:2007.11150), r²SCAN put the d states of Zn and Cd 1.6 to 3.2 eV too high.", "Energies are from the Fermi level, and states are counted down to −12 eV, or −17 for Zr 4d and Zn 3d. A shell may have gaps between its marks, so its centre is a mean and needn't be a level. Weight in a distant band can pull a mark far out, and the centre too.", "Densities of states are of both spins, and are converged to about 5%, except beside narrow peaks and in dips. Those at the Fermi level are averaged over about 0.1 eV, so beside a steep edge they take in its tail.", "The rest of the states lies in shells that aren't named, such as most elements' outer s, or in no orbital, as between the atoms. Most metals' empty p shells aren't projected on, so their neighbours' counts and shares take in part of that weight."], "structure": {"cell": {"a": 8.709, "b": 4.039, "c": 8.485, "beta": 107.11}, "sites": [["Zr", "4i", 0.3194, 0, 0.7751], ["Pd", "4i", 0.0222, 0, 0.3391], ["Pd", "4i", 0.3425, 0, 0.1097], ["Zn", "2a", 0, 0, 0], ["Zn", "4i", 0.3505, 0, 0.4417]], "relaxed_in": "r²SCAN", "starting_structure": "a calculated one from the Alexandria database"}, "values": {"filled_shells": {"Zr 4d": {"electrons_per_atom": 3.2, "centre_eV": -2.88, "lower_mark_eV": -6.0, "upper_mark_eV": -0.6}, "Pd 4d": {"electrons_per_atom": 9.3, "centre_eV": -3.82, "lower_mark_eV": -5.3, "upper_mark_eV": -2.4}, "Zn 3d": {"electrons_per_atom": 9.9, "centre_eV": -7.73, "lower_mark_eV": -8.1, "upper_mark_eV": -7.3}}, "states_at_the_fermi_level_per_eV_per_atom": 0.35, "mean_states_per_eV_per_atom_in_ranges_from_the_fermi_level": {"−1.5 to 0 eV": 0.38, "−0.3 to 0 eV": 0.25, "0 to 0.3 eV": 0.55, "0 to 1.5 eV": 0.61}, "shares_at_the_fermi_level_percent": {"Zr 4d": 47, "Pd 4d": 20, "Zn 3d": 1, "the rest": 32}, "states_at_the_fermi_level_per_eV_per_atom_of_its_element": {"Zr 4d": 0.74, "Pd 4d": 0.15, "Zn 3d": 0.008}}, "ground_state": {"method": "r²SCAN", "program": "our DFT code", "energy_above_hull_meV_per_atom": 27, "magnetic_order": "none"}, "notes_on_the_results": {"notes": ["Within 1.5 eV of the Fermi level the density of states, per eV and atom and averaged over about 0.1 eV, is highest (0.82) at the upper end of that range. Within 1.5 eV of the Fermi level it is lowest (0.20) at −0.30 eV."]}, "run_times": {"this_property": ["Our DFT code, r²SCAN single point with density of states (9 atoms, 500 k-points, 2,592-point k-mesh for the density of states): 45 s on 16 vCPUs (AMD EPYC)."]}}